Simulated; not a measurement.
{"formula": "TaS5", "space_group": "P2_1/m", "property": "one free layer's structure and bands, and the energy to peel it off the crystal", "method": {"name": "r²SCAN+rVV10", "program": "dft", "known_error": "Layers with moments or a Hubbard U are all but untested against measurement, and in our tests of r²SCAN+rVV10 on others its exfoliation energies lay within the wide scatter of measurements for three crystals and 35% under the one measurement for a fourth, and of gapless layers only graphene has been compared, whose work function it put 0.3 eV too low."}, "notes": ["The layer's values leave out spin–orbit coupling.", "r²SCAN can give a metal moments that the real one lacks, so the layer's may be false, and so may the bands that it has with them.", "The shortest contact between the crystal's layers is S–S.", "The layer was relaxed with about 14 Å of vacuum between its images, keeping its symmetry, and wasn't tested for distortions or unstable vibrations. Its cell is converged to about 0.3% by its stress, with any steps made between relaxations in fixed cells.", "The space group and the ground state are the bulk crystal's, as are the sizes of the errors in the later notes, though their warnings about the method hold for the layer too."], "caution": "Some of these results are doubtful; see the notes after them.", "structure": {"free_layer": {"layer_group_in_its_standard_setting": "p2_1/m11", "cell": {"a": 3.455, "b": 11.857, "gamma": 90.0}, "columns": ["element", "x", "y", "height_Å"], "atoms": [["Ta", 0.1888, 0.75, -0.523], ["Ta", 0.8112, 0.25, 0.523], ["S", 0.6884, 0.663, -2.095], ["S", 0.6884, 0.837, -2.095], ["S", 0.3195, 0.25, -1.217], ["S", 0.8147, 0.0499, -0.487], ["S", 0.8147, 0.4501, -0.487], ["S", 0.1853, 0.5499, 0.487], ["S", 0.1853, 0.9501, 0.487], ["S", 0.6805, 0.75, 1.217], ["S", 0.3116, 0.163, 2.095], ["S", 0.3116, 0.337, 2.095]], "relaxed_in": "r²SCAN+rVV10"}, "bulk_crystal": {"cell": {"a": 3.459, "b": 11.832, "c": 6.506, "beta": 105.35}, "sites": [["Ta", "2e", 0.2309, 0.25, 0.0852], ["S", "2e", 0.5837, 0.25, 0.8077], ["S", "4f", 0.147, 0.0499, 0.9227], ["S", "4f", 0.1451, 0.6628, 0.6651]], "relaxed_in": "r²SCAN+rVV10", "starting_structure": "a calculated one from the Alexandria database"}}, "values": {"exfoliation_energy_meV_per_Å2": 18.0, "exfoliation_energy_meV_per_atom": 61, "layer_band_gap_eV": 0.0, "layer_states_at_fermi_level_per_eV_per_atom": 0.27, "layer_work_function_eV": 4.93, "layer_magnetic_order": "ferromagnetic", "layer_net_moment_μB_per_formula_unit": 0.12, "layer_thickness_between_outermost_nuclei_Å": 4.19, "layer_strain_when_freed_percent": {"least": -0.1, "greatest": 0.2}, "layer_spacing_in_the_crystal_Å": 6.27, "shortest_contact_between_layers_Å": 3.57}, "ground_state": {"method": "r²SCAN+rVV10", "program": "dft", "energy_above_hull_meV_per_atom": 101, "magnetic_order": "none"}, "notes_on_the_results": {"notes": ["Unlike the crystal, the free layer has moments, from a start with parallel spins, which alone was tried."]}, "run_times": {"this_property": ["r²SCAN+rVV10 single point, 10 runs (12 atoms): from 9 s (80 k-points, spin-polarised, cell with vacuum) to 28 s (880 k-points) on 16 vCPUs, summing to 2.9 min.", "r²SCAN+rVV10 relaxation in a fixed cell, 4 runs (12 atoms, 80 k-points, spin-polarised, cell with vacuum): from 14 s (5 steps) to 28 s (6 steps) on 16 vCPUs (AMD EPYC), summing to 86 s.", "r²SCAN+rVV10 single point with band energies (12 atoms, 80 k-points, bands at 129 k-points, spin-polarised, cell with vacuum): 25 s on 16 vCPUs (AMD EPYC).", "Together these used 76 vCPU-minutes."]}}